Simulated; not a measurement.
{"formula": "Sr2CuO2Cl2", "space_group": "I4/mmm", "property": "the electronic and static permittivities, Born charges and optical vibrations at Γ", "method": {"name": "the dielectric response, starting from the crystal as relaxed in HSE06", "program": "our DFT code", "run_in": "HSE06", "as_run": ["Our DFT code calculated the response to a field and the vibrations at Γ by perturbation theory in HSE06, for the relaxed crystal, in its magnetic order and averaged over that order's domains. The force constants come from a coarser k-mesh than usual, on which soft polar vibrations come out too soft."], "by_quantity": ["birefringence: HSE06, of the electrons alone, at long wavelengths; in size", "refractive index: HSE06, of the electrons alone, at long wavelengths"], "in_general": "Perturbation theory gives the electronic permittivity and, except in most magnets, the Born charges. Where it can't take the ground state's functional, another stands in. Harmonic vibrations give the ions' part. Against measurements, r²SCAN's electronic permittivity was typically 5% off (HSE06's 2%), at worst 31% high or 66% low, and the top frequency 3%. Across 120 crystals, r²SCAN's static permittivity was typically 4% off below 20, and 21% above. Our DFT code gives the electrons' response and force constants. A repeat uses VASP. Our own scripts take slopes where runs give only forces or Berry phases, impose symmetry and sum rules, find the modes, and apply Gonze and Lee's formulas."}, "caution": "Some of these results are doubtful; see the notes after them.", "structure": {"cell": {"a": 3.963, "c": 15.994}, "sites": [["Sr", "4e", 0, 0, 0.3953], ["Cu", "2a", 0, 0, 0], ["O", "4c", 0, 0.5, 0], ["Cl", "4e", 0, 0, 0.18]], "relaxed_in": "HSE06", "starting_structure": "a measured one from the Crystallography Open Database"}, "values": {"electronic_permittivity": 3.7, "static_permittivity": 10.0, "refractive_index": 1.923, "birefringence": 0.147, "lowest_optical_vibration_at_Γ_in_cm⁻¹": 92, "highest_vibration_at_Γ_without_the_longitudinal_shift_in_cm⁻¹": 515, "highest_vibration_at_Γ_with_the_longitudinal_shift_in_cm⁻¹": 570}, "notes_on_the_results": {"notes": ["Our DFT code calculated the response to a field and the vibrations at Γ by perturbation theory in HSE06, for the relaxed crystal, in its magnetic order and averaged over that order's domains. The force constants come from a coarser k-mesh than usual, on which soft polar vibrations come out too soft.", "Electronic permittivity ε∞, with the ions held: 3.88 in the plane of a and b and 3.32 along c, with a mean of 3.70. Well below the gap and above the vibrations, the mean gives a refractive index of 1.923, and the birefringence is 0.147, with the lower index for a field along c.", "Born charges in e, as means over directions: Sr +2.46, Cu +2.04 (principal values +1.13, +2.50 and +2.50), O −2.19 (principal values −2.98, −1.98 and −1.62), Cl −1.29.", "Static permittivity, with the ions free and the cell held: 9.79 in the plane of a and b and 10.4 along c, with a mean of 10.0. Of the 6.30 that the ions add to the mean, 2.05 comes from the vibration at 129 cm⁻¹ (kinetic energy 67% Cl and 33% Sr), 1.83 from that at 167 cm⁻¹ (47% Sr, 33% Cu and 11% Cl) and 1.11 from that at 335 cm⁻¹ (82% O and 17% Cu). The polar vibrations' mean frequency, weighted by what each adds and taken over inverse squares, is 164 cm⁻¹.", "Optical vibrations at Γ, without the longitudinal shift, in cm⁻¹: 92 (×2), 129*, 133* (×2), 148*, 151, 166 (×2), 167* (×2), 222, 241, 335* (×2), 375*, 515* (×2). Those marked * are infrared-active. The lowest one's kinetic energy is 80% Sr and 20% Cl, and the highest one's 92% O. With the field that a long polar wave brings, the highest frequency in any direction is 570 cm⁻¹, and that vibration's kinetic energy is 86% O and 12% Cu."]}, "run_times": {"this_calculation": ["Our DFT code, HSE06 DFPT Γ-point phonons with their ground state (14 atoms, 3×3×3 k-mesh, spin-polarised): 18 min on 32 vCPUs (AMD EPYC).", "Our DFT code, HSE06 single point (14 atoms, 36 k-points, spin-polarised): 19 s on 16 vCPUs (AMD EPYC).", "Our DFT code, HSE06 DFPT permittivity and Born charges with their ground state (14 atoms, 36 k-points, spin-polarised): 6.0 min on 32 vCPUs (AMD EPYC).", "Together these used 13 vCPU-hours."]}}